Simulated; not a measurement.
{"step": "WCl6* + AlH3* → WCl5* + AlH3Cl*", "face": "W(110)", "about": "Part of a network of reactions for the thermal atomic layer deposition of W on itself. The slab was cut from the crystal at rev-vdW-DF2's lattice (a = 3.172 Å), and is 6.7 Å thick, with its lowest 50% of atoms held. In rev-vdW-DF2's tests of this slab with Cl, CO and an adatom, a finer k-mesh than the energies' moved an energy of adsorption by up to 0.04 eV (2.1%), a wider cell (where the site was the same) by 0.010 eV (0.5%), and more held layers by 0.02 eV (0.8%), where the percentages are of those energies' mean size.", "method": "Plane-wave PAW DFT in our DFT code. rev-vdW-DF2 made the structures and vibrations, from starts that learned potentials proposed, and r²SCAN+rVV10, optB88-vdW and RPBE are single points on those structures. optB88-vdW is close kin to rev-vdW-DF2, so their agreement shows little, and RPBE has no dispersion, so it binds large fragments too weakly. A star marks what is adsorbed. Each fragment is alone in its cell on a clean face, where a film that grows is crowded and rough. Energies are electronic, with no zero-point energy unless they say so. The slab is W64, with its lowest 32 atoms held, in a cell of 1.14 nm² by 25 Å, with a dipole correction. Its k-mesh is 3×3 for structures and 3×3 for energies, which are extrapolated from a Gaussian smearing of 0.2 eV. Each energy had a search for lower electronic states. rev-vdW-DF2's also tested for a magnet, and the other methods have spin only where it found one. Wavenumbers are with the slab held still, so by the reduced mass the stretch of a bond to one of its atoms is too low, by up to about half where that atom is much the lighter. Reactants and products are each at their lowest found, and apart, from runs that aren't among those timed here. For a metal complex that any cycle doses, a whole silane, H2, O2, O3 and N2O, that is only among the forms in which it lands from the gas. Atoms count as bonded within 1.22 times the sum of their covalent radii plus 0.1 Å, and hollows of different stacking aren't told apart.", "search": "The learned potential PET-MAD began 36 scans and 80 guesses with the bonds half made, and refined the lowest, which it also tried at 24 other places. Another learned potential climbed from 32 copies of the lowest tops. DFT tried 2 of the lowest paths, and a lower one may exist. Moves between sites and conformers are taken to be faster than the step. One calculator jumped between all these structures, which is the likely cause of any warning on its trajectory's energy.", "known_errors": ["Against 15 barriers of small molecules on Ru, Rh, Ir and NiAl, derived from measurements (three are those of functionals that match molecular beams, one of them RPBE), the mean absolute error was 0.41 eV (46% of the mean size) in rev-vdW-DF2, 0.50 (55%) in r²SCAN+rVV10, 0.35 (39%) in optB88-vdW and 0.16 (18%) in RPBE. On average rev-vdW-DF2 put the 7 from the gas 0.56 eV (77%) too low, the 5 splittings on the surface 0.29 eV (31%) too low and the 3 recombinations 0.28 eV (22%) too high. In rev-vdW-DF2, 29 differences between them of over 0.2 eV (0.87 on average) were 58% off, and 86% had the right sign. So rev-vdW-DF2 missed our pass mark (0.2 eV and 25%, with differences under 50% off and 85% right in sign). RPBE met it. Trends between faces are barely tested. No measured case had a halogen, a precursor or a large ligand, or was on Mo or a silicide.", "In all 26 whole reactions that were checked against tabulated enthalpies (of metal halides, carbonyls and RuO₄), all four methods put the way from the gaseous precursor to the film too far uphill, by a mean 1.6 to 1.9 eV a molecule (47% to 57% of the mean size). Their spread doesn't show this error, and how it's shared among the steps is unknown.", "A random 162 steps were searched again on PET-MAD alone, about three times as hard and from another seed. In rev-vdW-DF2 its top was over 0.1 eV lower (about 14% of a typical barrier) in 24, and that much higher in 11. Only 10 of the lower ones were converged saddles that lead to the products, and those were at most 0.5 eV lower.", "As a test of the program alone, VASP made r²SCAN+rVV10 single points on the same structures for 1099 steps of smaller fragments without spin. Its barriers differed from our DFT code's by a mean 0.004 eV (0.6% of their mean size), and by at most 0.03."], "outcome": "On the lowest proposed path DFT couldn't converge this step's saddle, so the barrier is only an estimate, which may be too high or too low. The top is no stationary point: DFT relaxed it with its reacting coordinates held where PET-MAD's path was highest, and with springs on any other bond within the adsorbate that was about to part. Its distances from the slab were held too, as a first relaxation slid away from that point or was otherwise unsound. ", "reaction_energy_eV": {"rev-vdW-DF2": -3.93, "r²SCAN+rVV10": -4.09, "optB88-vdW": -3.75, "RPBE": -3.47, "range": "0.62 eV, 16% of their mean size (0.34 eV without RPBE)", "signs": "agree"}, "in_rev-vdW-DF2": {"apart": {"WCl6*": "Cl to 2 W (×2); Cl to 1 W", "AlH3*": "Al to 3 W; H to 1 W (×2)", "AlH3Cl*": "Al to 3 W; H to 1 W (×3)", "WCl5*": "W to 4 W; Cl to 1 W (×2); Cl to 2 W (×2)"}, "at_the_top": {"bonds_to_the_slab_Å": {"Cl2–W(s)": [2.58, 2.65], "Cl3–W(s)": [2.45], "Cl7–W(s)": [2.55, 2.6], "Al8–W(s)": [2.62, 2.66, 2.72], "H9–W(s)": [1.88, 2.08], "H10–W(s)": [1.85], "H11–W(s)": [1.93]}, "own_bonds_Å": {"W1–Cl2": 2.48, "W1–Cl3": 2.46, "W1–Cl4": 2.27, "W1–Cl5": 2.29, "W1–Cl6": 2.27, "W1–Cl7": 2.61, "Al8–H9": 1.89, "Al8–H10": 1.81, "Al8–H11": 1.73}, "bader_charge_e": -1.45, "bader_charges_e": {"W1": 1.87, "Cl2": -0.59, "Cl3": -0.57, "Cl5": -0.47, "Cl6": -0.47, "Cl7": -0.6, "Al8": 1.59}, "work_function_eV": {"clean": 5.02, "with_it": 5.34}, "d_band_centre_of_the_bonded_atoms_when_clean_eV": 0.0, "moment_of_the_cell_μB": 1.76, "largest_move_of_a_slab_atom_Å": 0.13, "structure_Å": "W1 0.00 0.00 3.99; Cl2 -0.71 1.60 2.23; Cl3 -1.28 -1.47 2.49; Cl4 -1.88 0.40 5.21; Cl5 1.26 1.64 4.98; Cl6 0.97 -1.81 4.96; Cl7 1.86 -0.12 2.16; Al8 1.20 -5.01 2.07; H9 2.08 -6.54 1.39; H10 -0.20 -3.88 1.88; H11 2.70 -4.15 1.95; W(s) -1.95 1.12 0.02; W(s) 0.83 1.14 0.13; W(s) -1.04 -1.49 0.05; W(s) 1.76 -1.46 0.00; W(s) 0.81 -6.65 0.02; W(s) -0.15 -4.06 0.04; W(s) 2.68 -3.98 0.03; W(s) 3.60 -6.62 -0.02"}}, "notes": ["WCl6* is taken as it lands from the gas, with no full bond from its W to the slab. A form with one may be much lower, and may be the one in which it lands on another face.", "Past the top further bonds part, to give WCl4* + AlHCl2* + 2 H*, so the path doesn't end at the equation's products, and any backward rate follows only from detailed balance."], "run_times": ["a search for a fragment's poses with the learned potential PET-MAD (71 atoms): 601 s on 16 vCPUs (AMD EPYC).", "a search for a step's saddles with the learned potential PET-MAD (75 atoms): 2,470 s on 16 vCPUs (AMD EPYC).", "rev-vdW-DF2 search for a saddle and its ends in our DFT code, with the learned potential PET-MAD choosing the steps, 3 runs (75 atoms): 1,373 to 27,782 s each on 16 vCPUs (AMD EPYC, Intel Xeon).", "rev-vdW-DF2 relaxation of a slab in our DFT code (64 atoms): 78 s on 16 vCPUs (Intel Xeon).", "rev-vdW-DF2 single point on a slab in our DFT code, with a search for lower electronic states, 3 runs (64 to 75 atoms): 122 to 322 s each on 16 vCPUs (AMD EPYC, Intel Xeon).", "r²SCAN+rVV10 single point on a slab in our DFT code, with a search for lower electronic states, 2 runs (64 to 75 atoms): 151 to 683 s each on 16 vCPUs (AMD EPYC).", "optB88-vdW single point on a slab in our DFT code, with a search for lower electronic states, 2 runs (64 to 75 atoms): 45 to 206 s each on 16 vCPUs (AMD EPYC).", "RPBE single point on a slab in our DFT code, with a search for lower electronic states, 2 runs (64 to 75 atoms): 29 to 640 s each on 16 vCPUs (AMD EPYC, Intel Xeon).", "searches for saddles and their ends with a learned potential, and not DFT (75 atoms): 34 s on one shared H100.", "rev-vdW-DF2 relaxation of a held top in our DFT code, with the learned potential PET-MAD choosing the steps (75 atoms): 793 s on 16 vCPUs (Intel Xeon).", "rev-vdW-DF2 force constants of an adsorbate by finite differences in our DFT code, 2 runs (75 atoms): 1,602 to 1,834 s each on 16 vCPUs (AMD EPYC)."]}